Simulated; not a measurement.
{"formula": "Rb2NaMoF6", "space_group": "Fm-3m", "property": "magnetic ground state among collinear orders", "method": {"name": "r²SCAN+U (U = 2.7 eV on Mo)", "program": "dft", "known_error": "On oxides and halides with a U in our tests, it told rightly whether a magnet has a net moment or is an antiferromagnet in 158 of 184, missed measured ordered moments by 0.3 μB on average, and gave an order to 10 of 11 that really have none. Its competing phases and elements may have used one too. Put on one zero, their energies agreed within 0.13 meV per atom in nine of ten, but about one magnetic run in fifty ended in another state."}, "notes": ["The moments are spins alone, and a site's is that within a sphere whose radius is about 0.4 of its atom's shortest bond. That holds only a third to three quarters of a 4d or 5d ion's spin.", "The gap in r²SCAN+U may be too narrow, but a U on Mo or W can also open a gap in a crystal that is really a metal."], "caution": "Some of these results are doubtful; see the notes after them.", "values": {"magnetic_order": "ferromagnetic", "kind_of_order_is_decided_in_this_method": false, "net_moment_μB_per_formula_unit": 3.0, "magnetisation_T": 0.22, "site_moments_μB": {"Mo": 1.74, "F": 0.03}, "list_of_orders": [{"order": "spins opposed in 2/3 of the Mo–Mo pairs at 6.09 Å", "energy_meV_per_magnetic_atom": -0.2}, {"order": "spins opposed in half of the Mo–Mo pairs at 6.09 Å", "energy_meV_per_magnetic_atom": -0.2}, {"order": "parallel spins", "energy_meV_per_magnetic_atom": 0}, {"order": "no moments", "energy_meV_per_magnetic_atom": 3850}]}, "structure": {"cell": {"a": 8.618}, "sites": [["Rb", "8c", 0.25, 0.25, 0.25], ["Na", "4a", 0, 0, 0], ["Mo", "4b", 0.5, 0.5, 0.5], ["F", "24e", 0.2607, 0, 0]], "relaxed_in": "r²SCAN+U (U = 2.7 eV on Mo)", "starting_structure": "a measured one from the Crystallography Open Database"}, "ground_state": {"method": "r²SCAN+U", "program": "dft", "energy_above_hull_meV_per_atom": 0}, "notes_on_the_results": {"notes": ["By their coarse meshes of k-points, the list's energies can be several meV off.", "The lowest orders that were compared lie within 1 meV per magnetic atom of each other, so in this method the crystal would order only below about 10 K, if at all, unless other pairs of spins couple more strongly.", "The magnetic order is undecided, since the lowest states are too close to rank with confidence. One of them has opposed spins and no net moment, and the values are for another.", "No state is clearly lower than this one, of those found from four collinear starts. The list's distances and energies, per Mo, are from rougher runs with fewer k-points, on the structure relaxed from parallel spins. With the full k-points, and relaxed only where that promised a gain, the best other state lies 0.2 meV per Mo lower. That is so slight that parallel spins are shown by convention. The gap depends on the order: in r²SCAN+U and on the same k-points, another state, with opposed spins and no net moment, has a gap that is 0.12 eV wider. In the list, the state at +3850 is a metal."]}}